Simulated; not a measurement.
{"material": "amorphous Si₀.₆Al₀.₄O₁.₈ on monolayer MoS₂", "family": "amorphous insulators on monolayer channels", "design": {"channel": "MoS2", "host": "Si", "guest": "Al", "share": 0.4, "nitrogen": 0}, "what": "one periodic stack of amorphous Si₀.₆Al₀.₄O₁.₈ and monolayer MoS₂, with two interfaces", "formula": "Al18Mo12H8O85S24Si27", "method": "A stack is periodic, with one perfect trigonal prismatic sheet of 12 formula units between the two faces of a film of the insulator. The film was melted and quenched alone by the learned potential PET-MAD, with every mass set to 25 u, and four hydrogens on each face, which extra anions balance (two H₂O in an oxide). Restraints kept it within 21 Å, the anions apart, and each hydrogen on an anion near its face. That potential, with D3's dispersion, laid the sheet on the film and set the stack's height. Then r²SCAN+rVV10 relaxed its atoms for up to about eight steps at Γ, and r²SCAN at one other k-point lined up the sheet and the film's middle by the potentials at their atoms. The insulator's edges are medians over 6 cells of the glass alone, which PET-MAD quenched and r²SCAN relaxed. They are from PBE0 with 1/ε∞ of exact exchange, in one snapshot of PET-MAD's zero-point and 300 K vibrations. The sheet is cut from the 2H crystal, as r²SCAN+rVV10 relaxes that. Its edges are the free sheet's in HSE06, each moved as spin–orbit coupling moves r²SCAN's. The code is our DFT code, but for the crystal, the spin–orbit shifts and the glass's ε∞, which are VASP's.", "check_against_measurements": {"summary": "This method failed its check, against 20 barriers for holes by photoemission on MoS₂ and WS₂ of one or more layers. A change of insulator was 1.31 eV off (root mean square), where 0.5 was allowed and predicting no change gives 1.28. The values were 1.0 eV off, and the worst, one each of TiO₂ and ZnO, 2.5 eV. Three changes of channel on silica were 0.95 eV off, against 0.57. Six conduction edges by internal photoemission were from 0.4 eV too low to 1.4 eV too high. These figures are from before hydrogen was tethered to the anions in the melt. The channel's gap, which the barrier for electrons subtracts, is unchecked, as are the density, the permittivity and the bonds.", "properties": {}}, "caveats": ["The barriers rest on the dipoles of the film's faces, which the potential and the assumed amount of hydrogen set, and the standard errors leave that out. The potential feels no long-range field, and nothing keeps a film unpolarised. So a stack's barriers are for the film's middle, between faces whose own can differ by 2 eV. An insulator that is grown on a sheet may meet it quite differently, and its screening of the sheet's gap isn't included.", "A stack has a gap if r²SCAN gives it over 0.3 eV at its one k-point. The others are averaged in, and the mean is unsound if they are the majority.", "By our own rule, a cell is partly crystallised if its cations' strongest Bragg peak is over half a perfect crystal's. Glassy ones have 0.15 to 0.4 of it, and some lie between.", "The hybrid's gaps of these glasses can miss those of real films by about 2 eV either way. Silica's is 9.9 eV against a measured 8.9 (Afanas'ev and Stesmans, 2000).", "The quick quench leaves defects in some films, such as molecules of water, or silicon with under four anions."], "against_photoemission": "This very pair wasn't compared. In the check's SiO₂ on monolayer MoS₂, the insulator's conduction edge over the channel's valence edge is 1.41 eV above one group's measured value. In the check's SiO₂ on multilayer MoS₂, the insulator's conduction edge over the channel's valence edge is 0.97 eV above one group's measured value. This design may miss by another amount.", "this_stack": {"electron_barrier_ev": 2.287, "hole_barrier_ev": 4.334, "r2scan_gap_at_one_k_point_ev": 2.119}, "mean_of_all_stacks": {"electron_barrier_ev": 2.499, "hole_barrier_ev": 4.121, "percent_with_a_gap": 100.0}, "partly_crystallised": false, "strongest_bragg_peak_of_the_cations": 0.212, "closest_pair_across_without_hydrogen": {"atoms": "S–O", "angstrom": 2.97}, "hydrogens_on_no_anion": 0, "oxygens_with_two_or_more_hydrogens": 0, "silicons_with_under_four_anions": 0, "quench_ps": 14.1, "structure_from_learned_potential": {"lattice_angstrom": [[11.0, 0.0, 0.0], [-5.5, 9.526, 0.0], [0.0, 0.0, 27.219]], "sites_fractional": [["Mo", 0.1564, 0.676, 0.0482], ["S", 0.8224, 0.3425, 0.9915], ["S", 0.8211, 0.343, 0.1059], ["Mo", 0.3229, 0.0095, 0.0476], ["S", 0.9885, 0.6738, 0.9915], ["S", 0.9879, 0.6772, 0.1042], ["Mo", 0.156, 0.1765, 0.0482], ["S", 0.8211, 0.8429, 0.9908], ["S", 0.822, 0.8421, 0.1049], ["Mo", 0.3224, 0.5096, 0.048], ["S", 0.9889, 0.1779, 0.9925], ["S", 0.9893, 0.1761, 0.1059], ["Mo", 0.4889, 0.8428, 0.0479], ["S", 0.1548, 0.5086, 0.9912], ["S", 0.1576, 0.5107, 0.1055], ["Mo", 0.4885, 0.3428, 0.048], ["S", 0.1559, 0.01, 0.9906], ["S", 0.1559, 0.0088, 0.1046], ["Mo", 0.6545, 0.6755, 0.048], ["S", 0.322, 0.343, 0.9909], ["S", 0.3227, 0.3435, 0.1052], ["Mo", 0.8219, 0.0095, 0.0484], ["S", 0.4887, 0.676, 0.9908], ["S", 0.4888, 0.6764, 0.1051], ["Mo", 0.6556, 0.1764, 0.0483], ["S", 0.3223, 0.8427, 0.9907], ["S", 0.3226, 0.844, 0.105], ["Mo", 0.8204, 0.5081, 0.0482], ["S", 0.4899, 0.1768, 0.9909], ["S", 0.4882, 0.1761, 0.1049], ["Mo", 0.9884, 0.8427, 0.0473], ["S", 0.6548, 0.5095, 0.991], ["S", 0.6541, 0.5095, 0.1052], ["Mo", 0.9889, 0.3436, 0.049], ["S", 0.6564, 0.0105, 0.9911], ["S", 0.655, 0.0096, 0.1054], ["O", 0.5075, 0.2442, 0.7792], ["Al", 0.1603, 0.2189, 0.4331], ["O", 0.3033, 0.5223, 0.6978], ["O", 0.7026, 0.9761, 0.439], ["Si", 0.6271, 0.9593, 0.8228], ["O", 0.6105, 0.4741, 0.5624], ["Si", 0.3619, 0.2043, 0.7492], ["Si", 0.2976, 0.6658, 0.6712], ["O", 0.827, 0.0964, 0.3118], ["O", 0.3177, 0.0604, 0.7225], ["Si", 0.8444, 0.3747, 0.5088], ["Si", 0.0564, 0.095, 0.7809], ["Si", 0.2576, 0.1581, 0.534], ["Si", 0.6624, 0.1258, 0.5606], ["O", 0.6123, 0.2357, 0.5815], ["O", 0.9075, 0.4944, 0.554], ["O", 0.641, 0.6516, 0.4921], ["Al", 0.812, 0.727, 0.4751], ["Si", 0.7103, 0.6917, 0.6434], ["O", 0.5504, 0.0481, 0.516], ["Si", 0.159, 0.4295, 0.3178], ["Si", 0.9307, 0.1497, 0.864], ["O", 0.0762, 0.6213, 0.2005], ["O", 0.4981, 0.7923, 0.5335], ["O", 0.5695, 0.5887, 0.6733], ["Al", 0.5583, 0.8318, 0.5936], ["O", 0.9775, 0.6832, 0.8132], ["O", 0.5512, 0.9602, 0.36], ["O", 0.3445, 0.7085, 0.2192], ["O", 0.1278, 0.2745, 0.303], ["O", 0.4194, 0.2328, 0.5199], ["O", 0.1986, 0.9341, 0.8601], ["Si", 0.326, 0.1363, 0.3547], ["Al", 0.2418, 0.9057, 0.6903], ["Al", 0.6881, 0.1048, 0.3335], ["O", 0.7938, 0.4847, 0.8924], ["O", 0.8131, 0.8906, 0.373], ["Si", 0.6603, 0.7024, 0.7883], ["O", 0.893, 0.9168, 0.4669], ["O", 0.8119, 0.848, 0.6655], ["O", 0.9326, 0.4151, 0.4588], ["Si", 0.5675, 0.5899, 0.5439], ["O", 0.9568, 0.0522, 0.5643], ["O", 0.5064, 0.5834, 0.7658], ["O", 0.0786, 0.7153, 0.5923], ["Al", 0.8225, 0.6294, 0.8597], ["O", 0.1578, 0.6704, 0.8754], ["Si", 0.8723, 0.6411, 0.369], ["O", 0.1533, 0.5476, 0.6392], ["O", 0.816, 0.4686, 0.3673], ["O", 0.4337, 0.7477, 0.6387], ["O", 0.9891, 0.0534, 0.7262], ["O", 0.3364, 0.1812, 0.2969], ["O", 0.305, 0.9467, 0.6318], ["O", 0.6919, 0.3622, 0.4961], ["O", 0.7614, 0.046, 0.8585], ["Al", 0.2609, 0.4701, 0.5066], ["Si", 0.5518, 0.8908, 0.4116], ["Al", 0.9315, 0.6998, 0.7499], ["Al", 0.0897, 0.5634, 0.5796], ["O", 0.6381, 0.7151, 0.5903], ["Si", 0.8619, 0.3903, 0.7364], ["O", 0.976, 0.1396, 0.4077], ["O", 0.4264, 0.8592, 0.448], ["O", 0.7564, 0.6509, 0.335], ["O", 0.0436, 0.8421, 0.7068], ["O", 0.0771, 0.0292, 0.6419], ["O", 0.298, 0.7361, 0.3512], ["Al", 0.982, 0.1852, 0.3416], ["O", 0.2285, 0.186, 0.7817], ["Si", 0.1929, 0.664, 0.243], ["Al", 0.1066, 0.3931, 0.6773], ["Si", 0.2028, 0.8082, 0.335], ["O", 0.2133, 0.1591, 0.3842], ["O", 0.4823, 0.8822, 0.8557], ["O", 0.8625, 0.672, 0.4255], ["Al", 0.2232, 0.881, 0.5785], ["Al", 0.049, 0.9597, 0.8709], ["Si", 0.4385, 0.8828, 0.5074], ["O", 0.1706, 0.9907, 0.5489], ["O", 0.5351, 0.727, 0.3038], ["O", 0.8072, 0.6306, 0.6273], ["O", 0.0, 0.1876, 0.8089], ["O", 0.7832, 0.7175, 0.7521], ["Si", 0.0948, 0.7673, 0.8581], ["Al", 0.6764, 0.7518, 0.3425], ["O", 0.6594, 0.013, 0.598], ["O", 0.0535, 0.2579, 0.6372], ["Si", 0.6405, 0.2197, 0.7691], ["O", 0.3952, 0.3416, 0.7142], ["O", 0.0383, 0.7181, 0.3532], ["O", 0.6481, 0.8436, 0.7932], ["O", 0.2874, 0.8369, 0.5283], ["O", 0.7081, 0.2651, 0.7134], ["O", 0.0272, 0.3738, 0.3589], ["O", 0.9652, 0.7744, 0.8919], ["Al", 0.9012, 0.38, 0.3978], ["O", 0.312, 0.5133, 0.3432], ["O", 0.1494, 0.1251, 0.4872], ["O", 0.2241, 0.2369, 0.5771], ["O", 0.0025, 0.0752, 0.8954], ["O", 0.8155, 0.229, 0.5343], ["O", 0.6337, 0.2172, 0.3024], ["Si", 0.9739, 0.9386, 0.6862], ["Al", 0.0005, 0.9609, 0.5228], ["O", 0.1406, 0.5235, 0.2769], ["O", 0.1459, 0.5037, 0.5339], ["Si", 0.8454, 0.9812, 0.4218], ["O", 0.7428, 0.2252, 0.384], ["O", 0.9926, 0.3695, 0.723], ["Al", 0.9025, 0.6479, 0.5758], ["O", 0.4794, 0.2363, 0.3792], ["O", 0.792, 0.3423, 0.7935], ["O", 0.96, 0.2909, 0.8928], ["Al", 0.6483, 0.3069, 0.3609], ["O", 0.9115, 0.7667, 0.5299], ["O", 0.9019, 0.5469, 0.7232], ["O", 0.4029, 0.5112, 0.5418], ["O", 0.277, 0.9676, 0.3544], ["O", 0.1983, 0.7917, 0.2756], ["O", 0.9993, 0.9492, 0.8097], ["O", 0.6057, 0.0644, 0.7861], ["O", 0.2571, 0.7555, 0.7063], ["O", 0.2319, 0.3875, 0.452], ["Si", 0.4105, 0.6818, 0.3447], ["Si", 0.5795, 0.3233, 0.5411], ["Si", 0.4478, 0.5069, 0.714], ["O", 0.5243, 0.7314, 0.3925], ["Si", 0.0704, 0.1452, 0.6059], ["O", 0.6878, 0.6525, 0.8407], ["H", 0.5512, 0.1897, 0.2824], ["H", 0.2762, 0.2194, 0.2886], ["H", 0.4209, 0.7198, 0.2398], ["H", 0.0448, 0.6869, 0.1938], ["H", 0.7101, 0.3963, 0.8875], ["H", 0.4315, 0.9329, 0.8545], ["H", 0.258, 0.7164, 0.8808], ["H", 0.9253, 0.3473, 0.8778]]}, "structure_after_r2scan": {"lattice_angstrom": [[11.0, 0.0, 0.0], [-5.5, 9.526, 0.0], [0.0, 0.0, 27.219]], "sites_fractional": [["Mo", 0.1169, 0.6509, 0.0478], ["S", 0.7832, 0.3174, 0.9903], ["S", 0.7821, 0.3174, 0.1054], ["Mo", 0.283, 0.9845, 0.0471], ["S", 0.9492, 0.6492, 0.9909], ["S", 0.9492, 0.6517, 0.1044], ["Mo", 0.1159, 0.1513, 0.0475], ["S", 0.7833, 0.8185, 0.9898], ["S", 0.783, 0.8172, 0.1047], ["Mo", 0.2829, 0.4844, 0.0475], ["S", 0.9482, 0.1519, 0.9913], ["S", 0.9496, 0.151, 0.1054], ["Mo", 0.4498, 0.8178, 0.0475], ["S", 0.1158, 0.4843, 0.9904], ["S", 0.1173, 0.4847, 0.1052], ["Mo", 0.4491, 0.3177, 0.0473], ["S", 0.1165, 0.9851, 0.9898], ["S", 0.1164, 0.9845, 0.1045], ["Mo", 0.6165, 0.651, 0.0472], ["S", 0.2821, 0.3177, 0.9899], ["S", 0.2828, 0.3177, 0.1048], ["Mo", 0.7826, 0.9843, 0.0479], ["S", 0.4495, 0.6511, 0.99], ["S", 0.4504, 0.6511, 0.1046], ["Mo", 0.6164, 0.151, 0.0477], ["S", 0.283, 0.8171, 0.99], ["S", 0.2834, 0.819, 0.1047], ["Mo", 0.7819, 0.4832, 0.0477], ["S", 0.4502, 0.1513, 0.9899], ["S", 0.449, 0.151, 0.1046], ["Mo", 0.9497, 0.8181, 0.0471], ["S", 0.6164, 0.484, 0.9899], ["S", 0.6152, 0.4841, 0.1047], ["Mo", 0.9494, 0.3182, 0.0482], ["S", 0.6167, 0.9846, 0.9902], ["S", 0.6158, 0.9841, 0.1051], ["O", 0.5305, 0.261, 0.7781], ["Al", 0.1657, 0.2111, 0.4341], ["O", 0.3206, 0.5342, 0.6979], ["O", 0.7065, 0.9826, 0.4402], ["Si", 0.6528, 0.9771, 0.8207], ["O", 0.6043, 0.4753, 0.5676], ["Si", 0.3834, 0.2202, 0.7494], ["Si", 0.3158, 0.6794, 0.6721], ["O", 0.8347, 0.0942, 0.3161], ["O", 0.3372, 0.0765, 0.722], ["Si", 0.8525, 0.3829, 0.5108], ["Si", 0.0795, 0.111, 0.7805], ["Si", 0.2655, 0.1538, 0.5287], ["Si", 0.6661, 0.1343, 0.5637], ["O", 0.6196, 0.2464, 0.5846], ["O", 0.9207, 0.5046, 0.5547], ["O", 0.6426, 0.6469, 0.4958], ["Al", 0.8117, 0.7234, 0.4769], ["Si", 0.7293, 0.7058, 0.6448], ["O", 0.5455, 0.0533, 0.5215], ["Si", 0.1592, 0.4336, 0.32], ["Si", 0.9549, 0.1686, 0.8624], ["O", 0.0308, 0.5981, 0.2104], ["O", 0.5291, 0.8127, 0.534], ["O", 0.5872, 0.6045, 0.674], ["Al", 0.5782, 0.8462, 0.5953], ["O", 0.9951, 0.6975, 0.8113], ["O", 0.5544, 0.9649, 0.3614], ["O", 0.3077, 0.6912, 0.2114], ["O", 0.1313, 0.2815, 0.3033], ["O", 0.4294, 0.2379, 0.5197], ["O", 0.2143, 0.9426, 0.8603], ["Si", 0.3291, 0.1429, 0.351], ["Al", 0.2635, 0.9192, 0.6917], ["Al", 0.6959, 0.1065, 0.3351], ["O", 0.8063, 0.4918, 0.8868], ["O", 0.8114, 0.8862, 0.3761], ["Si", 0.6819, 0.7211, 0.7866], ["O", 0.8888, 0.9127, 0.4692], ["O", 0.8362, 0.8645, 0.6646], ["O", 0.9362, 0.4199, 0.46], ["Si", 0.571, 0.5978, 0.5487], ["O", 0.9648, 0.0545, 0.5616], ["O", 0.525, 0.6025, 0.7657], ["O", 0.0912, 0.7214, 0.5946], ["Al", 0.837, 0.6419, 0.8584], ["O", 0.1635, 0.672, 0.8732], ["Si", 0.8739, 0.6432, 0.3697], ["O", 0.1731, 0.5625, 0.6397], ["O", 0.8212, 0.4717, 0.3673], ["O", 0.4513, 0.7609, 0.6395], ["O", 0.0184, 0.0737, 0.7245], ["O", 0.3359, 0.1838, 0.2931], ["O", 0.3242, 0.9556, 0.6329], ["O", 0.7016, 0.3775, 0.4997], ["O", 0.7855, 0.0665, 0.8566], ["Al", 0.2509, 0.4213, 0.5253], ["Si", 0.5545, 0.8963, 0.4132], ["Al", 0.9509, 0.7138, 0.7485], ["Al", 0.1045, 0.5702, 0.5798], ["O", 0.6572, 0.7296, 0.5922], ["Si", 0.883, 0.4051, 0.7347], ["O", 0.9818, 0.1363, 0.4101], ["O", 0.433, 0.8706, 0.4507], ["O", 0.7559, 0.6508, 0.3362], ["O", 0.0651, 0.8583, 0.7052], ["O", 0.097, 0.0483, 0.6387], ["O", 0.2996, 0.7437, 0.3527], ["Al", 0.992, 0.1863, 0.3438], ["O", 0.2516, 0.2016, 0.7825], ["Si", 0.1696, 0.6562, 0.2431], ["Al", 0.127, 0.4058, 0.6759], ["Si", 0.2036, 0.8128, 0.3345], ["O", 0.2176, 0.1698, 0.3803], ["O", 0.5099, 0.8914, 0.8532], ["O", 0.8619, 0.6706, 0.4265], ["Al", 0.2378, 0.8853, 0.581], ["Al", 0.0672, 0.9722, 0.8704], ["Si", 0.4491, 0.8861, 0.5103], ["O", 0.1844, 0.9965, 0.5524], ["O", 0.5356, 0.7297, 0.3062], ["O", 0.8196, 0.6378, 0.6283], ["O", 0.022, 0.2042, 0.8069], ["O", 0.8002, 0.7271, 0.7496], ["Si", 0.1082, 0.7765, 0.8578], ["Al", 0.676, 0.7515, 0.344], ["O", 0.6727, 0.0273, 0.6014], ["O", 0.0744, 0.2743, 0.6333], ["Si", 0.6621, 0.2351, 0.7674], ["O", 0.4153, 0.3575, 0.7145], ["O", 0.0401, 0.7244, 0.3542], ["O", 0.679, 0.8675, 0.7889], ["O", 0.296, 0.8228, 0.5336], ["O", 0.7287, 0.2812, 0.7116], ["O", 0.031, 0.3724, 0.3627], ["O", 0.9788, 0.7855, 0.8907], ["Al", 0.9035, 0.3823, 0.3992], ["O", 0.3113, 0.5188, 0.346], ["O", 0.1557, 0.0949, 0.4816], ["O", 0.2226, 0.2498, 0.5641], ["O", 0.0263, 0.0932, 0.8931], ["O", 0.8161, 0.234, 0.5353], ["O", 0.6482, 0.2208, 0.3019], ["Si", 0.9989, 0.9572, 0.6847], ["Al", 0.0077, 0.9569, 0.5219], ["O", 0.1344, 0.5279, 0.2815], ["O", 0.1318, 0.4673, 0.5415], ["Si", 0.8463, 0.9803, 0.4239], ["O", 0.745, 0.2285, 0.3851], ["O", 0.0106, 0.3795, 0.7209], ["Al", 0.9168, 0.6553, 0.5776], ["O", 0.4835, 0.2421, 0.375], ["O", 0.8137, 0.3579, 0.7917], ["O", 0.9886, 0.311, 0.8909], ["Al", 0.6542, 0.3104, 0.359], ["O", 0.9217, 0.7673, 0.5299], ["O", 0.9254, 0.5623, 0.7213], ["O", 0.4083, 0.5345, 0.5522], ["O", 0.278, 0.9741, 0.3523], ["O", 0.1978, 0.7935, 0.2755], ["O", 0.0203, 0.9639, 0.8083], ["O", 0.627, 0.0806, 0.7844], ["O", 0.277, 0.7689, 0.7082], ["O", 0.243, 0.3616, 0.4666], ["Si", 0.4106, 0.6875, 0.3466], ["Si", 0.5865, 0.3331, 0.5439], ["Si", 0.4659, 0.5222, 0.7147], ["O", 0.5227, 0.7356, 0.395], ["Si", 0.0777, 0.1548, 0.6018], ["O", 0.7081, 0.6736, 0.8394], ["H", 0.5783, 0.2012, 0.277], ["H", 0.2805, 0.2266, 0.2844], ["H", 0.3951, 0.716, 0.2274], ["H", 0.0223, 0.6451, 0.1817], ["H", 0.7603, 0.4041, 0.8696], ["H", 0.4505, 0.9325, 0.854], ["H", 0.2477, 0.7066, 0.8927], ["H", 0.9648, 0.3758, 0.876]]}, "definitions": "The barrier for holes is the channel's valence edge less the insulator's, and that for electrons is the insulator's conduction edge less the channel's. By our own rule, the glass's valence edge passes over one filled level for every 20 anions, which in oxides usually puts it 0.2 to 0.7 eV under the highest, and with nitrogen can put it further. Its conduction edge passes over up to as many empty levels that are spread over fewer than ten atoms.", "run_times": ["r²SCAN and HSE06 on the channel in our DFT code, 2 runs (3 to 12 atoms): 8 to 30 s each on 16 vCPUs (AMD EPYC, Intel Xeon).", "melt, quench and vibrations of the glass with PET-MAD, 6 runs (112 atoms): 2,626 to 3,510 s each on 4 vCPUs (AMD EPYC).", "r²SCAN relaxation of the glass in our DFT code, 6 runs (112 atoms): 91 to 248 s each on 16 vCPUs (AMD EPYC, Intel Xeon).", "levels of the glass in our DFT code, once with HSE06 and twice with dielectric-dependent PBE0, 6 runs (112 atoms): 170 to 353 s each on 16 vCPUs (AMD EPYC, Intel Xeon).", "melt and quench of the film with PET-MAD, 16 runs (138 atoms): 815 to 1,371 s each on 4 vCPUs (Intel Xeon).", "relaxation of the sheet on the film with PET-MAD and D3, 16 runs (174 atoms): 247 to 867 s each on 4 vCPUs (AMD EPYC, Intel Xeon).", "r²SCAN+rVV10 relaxation of the stack in our DFT code, 16 runs (174 atoms): 50 to 108 s each on 16 vCPUs (AMD EPYC, Intel Xeon)."]}